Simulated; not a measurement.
{"formula": "Sc3Ru3SiSb2", "space_group": "P-62m", "property": "electric field gradients and quadrupole couplings", "method": {"name": "r²SCAN", "program": "dft", "known_error": "In our tests on 74 crystals, 83 quadrupole couplings of various elements lay typically 10% from the measured ones, and within 25% four times in five, though small ones can be far off."}, "notes": ["The gradients are for atoms at rest. Vzz is the tensor's principal value of largest size. A coupling is the size of eQVzz/h, for the isotope's tabulated quadrupole moment Q (Stone, IAEA, INDC(NDS)-0833, 2021).", "Spin–orbit coupling is left out, which can move the gradients at and beside Sb. In our tests it moved some heavy elements' by next to nothing, and Bi's in Bi₂Se₃ by over half."], "caution": "Some of these results are doubtful; see the notes after them.", "structure": {"cell": {"a": 7.013, "c": 3.719}, "sites": [["Sc", "3f", 0.3844, 0, 0], ["Ru", "3g", 0.7679, 0, 0.5], ["Si", "1a", 0, 0, 0], ["Sb", "2d", "1/3", "2/3", 0.5]], "relaxed_in": "r²SCAN", "starting_structure": "a guess, made by putting other elements into another crystal's structure, and relaxing or resizing it with learned potentials"}, "values": {"sites": {"Sc": {"Vzz_1e21_V_per_m2": 0.99, "asymmetry": 0.88, "isotope": "45Sc", "quadrupole_coupling_size_MHz": 5.24, "highest_NQR_line_MHz": 1.03}, "Ru": {"Vzz_1e21_V_per_m2": 2.38, "asymmetry": 0.47, "isotope": "101Ru", "quadrupole_coupling_size_MHz": 26.5, "highest_NQR_line_MHz": 7.64}, "Si": {"Vzz_1e21_V_per_m2": -1.28, "asymmetry": 0.0}, "Sb": {"Vzz_1e21_V_per_m2": -9.13, "asymmetry": 0.0, "Vzz_axis": "along c", "isotope": "121Sb", "quadrupole_coupling_size_MHz": 120, "highest_NQR_line_MHz": 36.0}}}, "ground_state": {"method": "r²SCAN", "program": "dft", "energy_above_hull_meV_per_atom": 0, "magnetic_order": "none"}, "notes_on_the_results": {"notes": ["By Löwdin's projections, Sb's p orbital along the axis of Vzz holds 1.33 electrons, and the two across it 1.27 each on average. These counts move charge from anions to cations, so they compare only between sites with like neighbours, and to about 0.03 electron. In our tests an imbalance of under 0.2 electron followed the gradient poorly.", "At Sc, Ru and Si, a coarser mesh of k-points may change the gradient by up to a quarter, or by 0.04 × 10²¹ V/m² where it is small.", "Where the asymmetry is near 1, Vzz's sign and axis say little."]}, "run_times": {"this_property": ["r²SCAN single point with electric field gradients (9 atoms, 3,168 k-points): 19 s on 16 vCPUs (AMD EPYC).", "r²SCAN single point with electric field gradients (9 atoms, 1,377 k-points): 31 s on 4 vCPUs (AMD EPYC).", "r²SCAN single point (9 atoms, 637 k-points): 24 s on 4 vCPUs (AMD EPYC).", "Together these used 8.7 vCPU-minutes."]}}